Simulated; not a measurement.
{"formula": "Rh2VAl", "space_group": "P4/mmm", "property": "plasma frequency and Fermi velocity", "method": {"name": "r²SCAN", "program": "The DFT code and BoltzTraP2 26.3.1", "known_error": "In our tests on 28 metals, its plasma frequencies missed the measured ones by 13% in the median and were mostly too high, most of all in the magnets Fe and FeSn, at 1.7 and 2.6 times the measured."}, "notes": ["BoltzTraP2 interpolated the bands from 430 irreducible k-points. The sums over the Fermi surface are at 300 K, without spin–orbit coupling, averaged over magnetic domains. The plasma frequency is Drude's, unscreened. All electrons are taken to have one mean free path λ, which isn't calculated. Correlations that make electrons heavier are left out.", "These are the figures of the magnetic order that is given, and can change much with that order.", "The remaining notes are on the crystal's structure and ground state.", "r²SCAN can give a metal moments that are too large, or that the real one lacks, and can choose the wrong order."], "caution": "The crystal's structure or ground state is in some doubt; see the notes after the results.", "values": {"plasma_frequency_eV": 4.23, "rms_fermi_velocity_1e5_m_per_s": 4.54, "resistivity_times_mean_free_path_1e-16_ohm_m2": 13.4, "lowest_plasma_frequency_eV": 3.29, "highest_plasma_frequency_eV": 5.66, "resistivity_times_mean_free_path_along_best_axis_1e-16_ohm_m2": 8.08, "resistivity_times_mean_free_path_along_worst_axis_1e-16_ohm_m2": 19.9}, "structure": {"cell": {"a": 2.841, "c": 6.66}, "sites": [["Rh", "2g", 0, 0, 0.2602], ["V", "1c", 0.5, 0.5, 0], ["Al", "1d", 0.5, 0.5, 0.5]], "relaxed_in": "r²SCAN", "starting_structure": "a calculated one from the Alexandria database"}, "ground_state": {"method": "r²SCAN", "program": "dft", "energy_above_hull_meV_per_atom": 23, "magnetic_order": "antiferromagnetic"}, "notes_on_the_results": {"notes": ["The plasma frequency is 3.29 eV in the ab plane and 5.66 along c, with a root mean square of 4.23. On their own k-mesh, these sums have 0.45 states per eV and atom at the Fermi level.", "The resistivity times λ is 19.9 × 10⁻¹⁶ Ω m² in the ab plane and 8.08 along c, with a harmonic mean of 13.4.", "The remaining notes are on the crystal's structure and ground state.", "A non-collinear magnetic order, of which none was calculated, is likely to be lower.", "In its magnetic order, a distortion shifts atoms by up to 0.04 Å, which is averaged out in the structure that is given."]}, "run_times": {"this_property": ["r²SCAN single point with band energies, 6 runs (16 atoms, 1,152 k-points, spin-polarised): from 38 s (bands at 69 k-points) to 83 s (bands at 320 k-points) on 16 vCPUs, summing to 6.0 min.", "BoltzTraP2, band interpolation and Boltzmann transport, 3 runs (16 atoms, 22 bands): from 6 s (69 irreducible k-points) to 10 s (430 irreducible k-points) on 4 vCPUs (AMD EPYC), summing to 22 s.", "Together these used 97 vCPU-minutes."]}}